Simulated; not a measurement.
{"formula": "Tl2PbHfS4", "space_group": "C2/c", "property": "electric field gradients and quadrupole couplings", "method": {"name": "r²SCAN+rVV10", "program": "dft", "known_error": "In our tests on 74 crystals, 83 quadrupole couplings of various elements lay typically 10% from the measured ones, and within 25% four times in five, though small ones can be far off."}, "notes": ["The gradients are for atoms at rest. Vzz is the tensor's principal value of largest size. A coupling is the size of eQVzz/h, for the isotope's tabulated quadrupole moment Q (Stone, IAEA, INDC(NDS)-0833, 2021). A site's number counts its element's sites in the structure's order.", "Spin–orbit coupling is left out, which can move the gradients at and beside Tl, Pb and Hf. In our tests it moved some heavy elements' by next to nothing, and Bi's in Bi₂Se₃ by over half.", "We haven't compared a gradient at Tl and Pb with measurement, so the known error doesn't cover it.", "The remaining notes are on the crystal's structure and ground state.", "Without spin–orbit coupling, the gap in r²SCAN+rVV10 of a compound of Pb, Bi or Po can be far wider than the real one, as it is in PbTe and Bi₂Te₃.", "With spin–orbit coupling a gap in r²SCAN+rVV10 is usually too narrow, so it needn't be nearer the real one than the gap without."], "caution": "Some of these results are doubtful; see the notes after them.", "values": {"sites": {"Tl": {"Vzz_1e21_V_per_m2": 7.13, "asymmetry": 0.96}, "Pb": {"Vzz_1e21_V_per_m2": 4.82, "asymmetry": 0.34}, "Hf": {"Vzz_1e21_V_per_m2": 1.67, "asymmetry": 0.23, "isotope": "177Hf", "quadrupole_coupling_size_MHz": 136, "highest_NQR_line_MHz": 29.0}, "S1": {"Vzz_1e21_V_per_m2": 3.0, "asymmetry": 0.17, "Vzz_axis": "at 86° to its shortest bond (to Hf)", "isotope": "33S", "quadrupole_coupling_size_MHz": 5.04, "highest_NQR_line_MHz": 2.53}, "S2": {"Vzz_1e21_V_per_m2": -3.04, "asymmetry": 0.63, "Vzz_axis": "towards a neighbouring Hf", "isotope": "33S", "quadrupole_coupling_size_MHz": 5.11, "highest_NQR_line_MHz": 2.72}}}, "structure": {"cell": {"a": 15.463, "b": 8.229, "c": 6.722, "beta": 109.24}, "sites": [["Tl", "8f", 0.2491, 0.1257, 0.2307], ["Pb", "4e", 0, 0.8769, 0.25], ["Hf", "4e", 0, 0.3791, 0.25], ["S", "8f", 0.0958, 0.3976, 0.0029], ["S", "8f", 0.1068, 0.1639, 0.4635]], "relaxed_in": "r²SCAN+rVV10", "starting_structure": "a measured one from the Crystallography Open Database"}, "ground_state": {"method": "r²SCAN+rVV10", "program": "dft", "energy_above_hull_meV_per_atom": 0, "magnetic_order": "none"}, "notes_on_the_results": {"notes": ["By Löwdin's projections, S1's p orbital along the axis of Vzz holds 1.52 electrons, and the two across it 1.59 each on average; S2's p orbital along the axis of Vzz holds 1.60 electrons, and the two across it 1.53 each on average. These counts move charge from anions to cations, so they compare only between sites with like neighbours, and to about 0.03 electron. In our tests an imbalance of under 0.2 electron followed the gradient poorly.", "Where the asymmetry is near 1, Vzz's sign and axis say little."]}, "run_times": {"this_property": ["r²SCAN+rVV10 single point with electric field gradients (16 atoms, 120 k-points): 15 s on 16 vCPUs (AMD EPYC).", "r²SCAN+rVV10 single point (16 atoms, 120 k-points): 19 s on 16 vCPUs (AMD EPYC).", "Together these used 9.1 vCPU-minutes."]}}